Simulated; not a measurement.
{"material": "amorphous SiO₂/largely crystalline HfO₂ with an oxide layer of Po, at 10.9×10¹⁴ cations/cm²", "family": "thinner and thicker dipole layers between amorphous silica and largely crystalline hafnia", "design": {"dopant": "Po", "codopant": null, "share": 50, "cations": 12}, "added_cations_1e14_per_cm2": {"Po": 10.88}, "method": "Learned potentials made this structure. NEP89 quenched the two films, and PET-MAD relaxed them, and then, with every mass set to 25 u, melted the middle of the stack at 5000 K, held it at 3200 K for 4.5 ps, cooled it to 1400 K in 9 ps and then to 100 K, and relaxed it. r²SCAN at 500 eV (PAW, Γ point, dipole correction) then relaxed it for up to 12 steps, towards 0.12 eV/Å. Atoms tagged 0 stayed where the potentials put them, and those tagged 2 moved as one body. The undoped stacks' and crystalline oxides' values were calculated beforehand in the DFT code, with the same PAW files. A threshold shift is the vacuum step of a blank, which is the same stack with a layer of HfO₂, less this stack's. The blank's layer has as many cations as this one. What HSE06 adds to the blank is taken from a blank with eight. No cell was tested for whether bonds still join the silica to the hafnia.", "check_against_measurements": "At this dose the method failed its check. With La, Al and Y, mean shifts from the blank were 0.37 V off, where predicting no shift gives 0.29, though the three came out in the measured order. From the stack with no layer, which wasn't the check's zero, they were 0.20 V off. The measured values were interpolated or scaled from other doses, and the other elements and quantities are unchecked at this one. No measured shift was compared for Po.", "limits": "There is no silicon channel, gate metal or fixed charge, and the layer was put at the interface by hand. The potentials have no explicit long-range electrostatics. PET-MAD's energies favour large dipoles more than r²SCAN's do, so it probably exaggerates differences between layers. The slab's free faces can set its gap. The melt's height is fixed by an assumed volume for each oxide, which the added thickness mostly repeats.", "note": "This is one small glass. Its step scatters from glass to glass by 0.6 to 1.2 V, depending on the layer, so only the mean of many is a prediction. A state's shares are as the DFT code divides it among the atoms, and another division would give other shares.", "zero_of_the_shifts": "The blank only adds HfO₂ to HfO₂, which should shift nothing, yet its vacuum step lies 0.41 ± 0.05 V from that of the stack with no layer, for an unknown cause. So the zero of these shifts is unsure by about that much, and those from the blank were mostly more negative than the measured ones.", "threshold_shift_of_all_cells_V": {"mean": -0.994, "standard_error": 0.062, "cells": 125, "mean_from_the_stack_with_no_layer": -0.578}, "r2SCAN": {"vacuum_step_hafnia_less_silica_eV": 0.129, "slab_gap_eV": 2.104, "highest_filled_state_shares": {"Si": 0.0, "O": 0.94, "Hf": 0.06, "Po": 0.0}, "lowest_empty_state_shares": {"Si": 0.03, "O": 0.47, "Hf": 0.0, "Po": 0.5}, "threshold_shift_V": -1.713, "largest_force_left_eV_per_angstrom": 0.449, "dopants": {"Po": {"effective_coordination_number": 4.05, "oxygen_bond_angstrom": 2.11, "share_of_its_oxygens_on_Si": 0.15, "share_of_its_oxygens_on_Hf": 0.7}}, "Si_O_Si_bridges": 44, "oxygens_on_one_Si": 8, "O_O_bonds": 0}, "structure_from_the_learned_potentials": {"cell_angstrom": [10.5, 10.5, 31.0], "elements": "Si Si O O O O O Si O O Si O O O Si O O O Si O O Si Si O O O O Si O O O O Si O Si O Si O Si O O O O O Si O Si Si Si O O Si Si O O O O O O Si O O O O O Si O Si Si O Si O O O O Hf O Hf Hf Hf O O O O O O Hf Hf Hf O O O Hf Hf Hf O O O O O Hf O O O O Hf Hf O O Hf O Hf O O O Hf Hf O O O Hf Hf O O Hf O Hf Hf O Hf O Hf O O O O O O O O O O O O O O O Po O Po Po Po O O Po O Po O O Po O O O O Po Po O O O Po O O O O O Po O Po O O", "tags": "000111010100000011001001000110110001111011011111100000000101101100010110222122122112112112122112112122221111222212121212121111222122111111112222111111111111111111111111111111111111", "positions_angstrom": [[7.484, 8.54, 6.151], [7.099, 0.85, 6.139], [1.597, 6.34, 5.808], [3.118, 9.93, 12.087], [5.626, 0.298, 11.811], [8.315, 0.477, 11.364], [4.735, 9.194, 8.817], [1.797, 9.219, 11.426], [6.748, 2.186, 5.273], [10.176, 2.559, 11.494], [2.865, 2.581, 6.276], [6.34, 3.605, 7.383], [8.898, 7.745, 6.197], [1.711, 3.65, 5.839], [1.023, 4.974, 6.45], [5.766, 0.5, 7.039], [2.962, 5.764, 12.354], [9.466, 5.426, 15.251], [5.43, 6.338, 5.914], [4.28, 2.982, 5.636], [0.582, 7.212, 17.028], [6.027, 9.98, 8.289], [9.657, 0.68, 7.969], [10.095, 2.82, 14.359], [5.428, 6.012, 7.529], [2.886, 7.628, 7.765], [1.308, 4.886, 8.052], [4.157, 5.157, 13.297], [1.22, 6.248, 10.457], [9.919, 5.189, 6.258], [6.65, 0.394, 9.434], [0.371, 5.679, 12.971], [6.574, 5.019, 8.166], [10.076, 2.051, 8.764], [5.82, 3.424, 5.842], [1.709, 2.998, 10.074], [6.833, 0.965, 10.91], [4.984, 6.364, 14.058], [1.517, 6.4, 12.042], [6.456, 7.503, 5.484], [3.689, 1.766, 12.88], [9.983, 4.518, 9.708], [7.07, 8.876, 7.699], [1.494, 7.974, 12.405], [5.636, 3.902, 10.782], [6.477, 4.875, 9.778], [9.564, 6.169, 13.856], [4.037, 0.731, 11.71], [9.392, 9.882, 10.703], [3.097, 2.569, 7.875], [2.08, 8.963, 5.679], [1.762, 10.338, 6.51], [2.645, 7.499, 6.16], [8.332, 1.097, 7.159], [2.472, 10.2, 7.953], [7.482, 9.965, 5.339], [10.321, 6.966, 8.209], [2.413, 8.655, 10.058], [4.007, 6.961, 5.471], [0.449, 5.728, 9.151], [9.672, 6.614, 19.469], [2.395, 1.121, 5.755], [9.391, 10.047, 9.089], [4.26, 3.656, 9.969], [0.201, 0.15, 6.839], [9.241, 6.435, 7.088], [7.943, 5.784, 7.779], [0.067, 3.01, 9.979], [3.154, 8.936, 8.687], [8.89, 8.431, 11.188], [3.157, 2.597, 9.477], [5.884, 4.93, 5.186], [5.766, 4.24, 23.797], [5.768, 7.741, 23.79], [8.293, 0.747, 23.991], [3.077, 6.114, 20.478], [8.29, 7.745, 23.988], [4.509, 0.74, 25.374], [5.655, 0.627, 21.658], [9.759, 4.243, 25.386], [3.039, 7.737, 23.981], [4.247, 4.372, 20.099], [7.172, 7.712, 20.177], [0.518, 0.753, 23.793], [9.234, 4.499, 18.039], [1.794, 5.974, 22.164], [4.51, 4.238, 25.38], [8.5, 2.735, 19.182], [0.619, 5.654, 18.27], [5.799, 2.492, 25.754], [9.552, 9.155, 20.972], [0.515, 4.24, 23.803], [9.759, 7.744, 25.375], [0.206, 7.582, 21.688], [5.847, 4.278, 21.657], [3.36, 2.486, 25.809], [1.513, 9.513, 22.108], [9.726, 3.027, 20.745], [0.551, 9.495, 25.737], [7.814, 0.213, 14.558], [1.927, 9.491, 24.27], [0.517, 7.739, 23.792], [3.043, 0.743, 23.984], [3.36, 9.488, 25.795], [6.882, 2.444, 22.132], [8.103, 9.453, 19.364], [0.345, 4.361, 21.711], [4.58, 4.946, 16.677], [8.609, 5.998, 25.808], [9.762, 0.744, 25.378], [5.77, 0.75, 23.795], [1.923, 2.49, 24.283], [0.462, 10.086, 11.129], [5.798, 9.491, 25.742], [1.414, 4.741, 19.956], [7.175, 5.993, 24.28], [2.903, 9.368, 20.524], [8.29, 4.244, 24.0], [1.147, 0.681, 13.41], [3.36, 5.993, 25.806], [5.702, 7.748, 21.695], [7.178, 9.495, 24.278], [1.664, 2.669, 22.084], [4.843, 7.816, 16.8], [3.135, 3.643, 16.376], [1.217, 4.237, 16.814], [4.508, 7.738, 25.37], [1.923, 5.988, 24.282], [8.612, 9.494, 25.806], [9.69, 3.589, 16.15], [0.549, 5.995, 25.754], [7.175, 2.494, 24.285], [6.894, 5.994, 22.222], [1.483, 9.871, 15.918], [4.48, 2.475, 21.755], [4.043, 0.678, 20.018], [9.701, 5.936, 21.984], [7.978, 8.057, 17.733], [6.909, 9.516, 22.203], [1.629, 7.689, 20.296], [8.611, 2.493, 25.814], [5.799, 5.992, 25.746], [0.551, 2.49, 25.757], [3.039, 4.239, 23.997], [2.185, 2.076, 15.388], [1.289, 0.474, 19.962], [6.537, 2.327, 18.67], [10.327, 0.6, 21.433], [3.645, 2.362, 17.847], [6.763, 1.916, 14.534], [1.087, 2.716, 13.064], [2.799, 0.353, 14.585], [4.354, 9.525, 21.96], [4.514, 6.018, 21.894], [5.401, 0.846, 18.018], [2.643, 6.275, 18.289], [8.54, 9.297, 16.156], [8.797, 0.846, 19.908], [3.636, 1.195, 10.196], [3.067, 2.622, 20.298], [7.751, 3.048, 15.869], [7.347, 4.374, 20.102], [5.219, 1.454, 15.741], [6.354, 10.351, 19.808], [0.936, 0.512, 17.775], [5.869, 6.364, 15.981], [8.149, 6.017, 12.972], [9.812, 2.086, 17.617], [5.255, 4.5, 12.24], [7.676, 8.026, 12.936], [4.212, 7.81, 20.152], [9.957, 9.712, 18.037], [2.567, 9.388, 18.321], [9.513, 7.845, 13.915], [3.465, 4.178, 14.36], [7.797, 6.114, 18.965], [6.567, 2.566, 10.996], [2.536, 7.865, 16.937], [7.091, 8.129, 15.036], [7.454, 10.478, 17.436]]}, "structure_after_r2SCAN": {"cell_angstrom": [10.5, 10.5, 31.0], "elements": "Si Si O O O O O Si O O Si O O O Si O O O Si O O Si Si O O O O Si O O O O Si O Si O Si O Si O O O O O Si O Si Si Si O O Si Si O O O O O O Si O O O O O Si O Si Si O Si O O O O Hf O Hf Hf Hf O O O O O O Hf Hf Hf O O O Hf Hf Hf O O O O O Hf O O O O Hf Hf O O Hf O Hf O O O Hf Hf O O O Hf Hf O O Hf O Hf Hf O Hf O Hf O O O O O O O O O O O O O O O Po O Po Po Po O O Po O Po O O Po O O O O Po Po O O O Po O O O O O Po O Po O O", "tags": "000111010100000011001001000110110001111011011111100000000101101100010110222122122112112112122112112122221111222212121212121111222122111111112222111111111111111111111111111111111111", "positions_angstrom": [[7.484, 8.54, 6.151], [7.099, 0.85, 6.139], [1.597, 6.34, 5.808], [3.052, 10.012, 12.12], [5.585, 0.256, 11.767], [8.291, 0.476, 11.368], [4.735, 9.194, 8.817], [1.779, 9.25, 11.439], [6.748, 2.186, 5.273], [10.117, 2.597, 11.471], [2.865, 2.581, 6.276], [6.34, 3.605, 7.383], [8.898, 7.745, 6.197], [1.711, 3.65, 5.839], [1.023, 4.974, 6.45], [5.766, 0.5, 7.039], [2.984, 5.804, 12.267], [9.491, 5.666, 15.212], [5.43, 6.338, 5.914], [4.28, 2.982, 5.636], [0.396, 7.54, 16.914], [6.027, 9.98, 8.289], [9.657, 0.68, 7.969], [9.914, 2.97, 14.324], [5.428, 6.012, 7.529], [2.886, 7.628, 7.765], [1.308, 4.886, 8.052], [4.217, 5.286, 13.212], [1.212, 6.282, 10.432], [9.919, 5.189, 6.258], [6.653, 0.4, 9.425], [0.383, 5.729, 12.936], [6.574, 5.019, 8.166], [10.076, 2.051, 8.764], [5.82, 3.424, 5.842], [1.696, 3.017, 10.072], [6.806, 0.947, 10.919], [5.052, 6.553, 13.857], [1.534, 6.439, 12.007], [6.456, 7.503, 5.484], [3.758, 1.87, 12.823], [9.973, 4.533, 9.69], [7.07, 8.876, 7.699], [1.518, 7.996, 12.416], [5.639, 3.903, 10.765], [6.494, 4.865, 9.768], [9.541, 6.267, 13.757], [4.016, 0.766, 11.701], [9.332, 9.864, 10.693], [3.097, 2.569, 7.875], [2.08, 8.963, 5.679], [1.762, 10.338, 6.51], [2.645, 7.499, 6.16], [8.332, 1.097, 7.159], [2.472, 10.2, 7.953], [7.482, 9.965, 5.339], [10.321, 6.966, 8.209], [2.427, 8.694, 10.075], [4.007, 6.961, 5.471], [0.444, 5.731, 9.142], [9.521, 7.004, 19.32], [2.395, 1.121, 5.755], [9.392, 10.051, 9.081], [4.253, 3.66, 9.97], [0.201, 0.15, 6.839], [9.241, 6.435, 7.088], [7.943, 5.784, 7.779], [0.053, 3.023, 9.97], [3.154, 8.936, 8.687], [8.714, 8.428, 11.064], [3.142, 2.604, 9.478], [5.884, 4.93, 5.186], [5.552, 4.6, 23.681], [5.555, 8.101, 23.674], [8.08, 1.107, 23.875], [2.889, 6.476, 20.385], [8.077, 8.105, 23.872], [4.296, 1.1, 25.258], [5.469, 0.995, 21.57], [9.546, 4.603, 25.27], [2.826, 8.097, 23.865], [4.044, 4.728, 20.011], [6.994, 8.066, 20.039], [0.305, 1.113, 23.677], [9.088, 4.804, 17.95], [1.561, 6.322, 22.043], [4.297, 4.598, 25.264], [8.28, 3.06, 19.151], [0.447, 5.97, 18.155], [5.586, 2.852, 25.638], [9.368, 9.506, 20.871], [0.302, 4.601, 23.687], [9.546, 8.104, 25.259], [-0.009, 7.921, 21.578], [5.641, 4.643, 21.551], [3.146, 2.846, 25.693], [1.29, 9.922, 21.98], [9.548, 3.348, 20.654], [0.338, 9.855, 25.621], [7.507, 0.683, 14.573], [1.714, 9.851, 24.154], [0.304, 8.099, 23.677], [2.83, 1.104, 23.868], [3.147, 9.848, 25.679], [6.687, 2.788, 21.978], [7.94, 9.797, 19.252], [0.136, 4.72, 21.618], [4.361, 5.445, 16.609], [8.396, 6.359, 25.692], [9.549, 1.105, 25.262], [5.557, 1.111, 23.679], [1.71, 2.851, 24.167], [0.392, 10.03, 11.165], [5.585, 9.852, 25.626], [1.217, 5.07, 19.851], [6.962, 6.353, 24.164], [2.713, 9.73, 20.415], [8.077, 4.604, 23.884], [1.144, 0.902, 13.334], [3.147, 6.354, 25.69], [5.514, 8.107, 21.582], [6.964, 9.855, 24.162], [1.432, 2.971, 21.957], [4.639, 8.332, 16.383], [3.053, 3.95, 16.33], [1.099, 4.508, 16.734], [4.295, 8.098, 25.254], [1.71, 6.348, 24.166], [8.399, 9.854, 25.69], [9.525, 3.842, 16.11], [0.336, 6.355, 25.638], [6.962, 2.855, 24.169], [6.686, 6.358, 22.077], [1.393, 10.209, 15.826], [4.254, 2.83, 21.678], [3.858, 1.053, 19.9], [9.468, 6.276, 21.802], [7.715, 8.34, 17.494], [6.708, 9.883, 22.077], [1.446, 8.061, 20.201], [8.398, 2.853, 25.698], [5.586, 6.352, 25.63], [0.338, 2.85, 25.641], [2.826, 4.6, 23.881], [2.047, 2.408, 15.272], [1.086, 0.861, 19.842], [6.314, 2.664, 18.603], [10.165, 0.946, 21.392], [3.438, 2.707, 17.805], [6.492, 2.398, 14.505], [0.924, 2.883, 13.077], [2.754, 0.672, 14.598], [4.141, 9.892, 21.848], [4.291, 6.398, 21.812], [5.187, 1.156, 18.024], [2.47, 6.626, 18.214], [8.271, 9.663, 16.011], [8.588, 1.17, 19.819], [3.612, 1.196, 10.175], [2.863, 2.993, 20.237], [7.532, 3.512, 15.803], [7.158, 4.72, 19.999], [4.952, 1.952, 15.697], [6.15, 10.657, 19.686], [0.715, 0.83, 17.719], [5.706, 6.787, 15.873], [8.147, 5.914, 12.907], [9.623, 2.353, 17.549], [5.308, 4.58, 12.189], [7.519, 7.869, 12.752], [4.035, 8.17, 20.028], [9.746, 10.008, 17.891], [2.4, 9.749, 18.228], [9.375, 7.914, 13.681], [3.601, 4.327, 14.316], [7.647, 6.46, 18.896], [6.531, 2.55, 11.012], [2.328, 8.199, 16.867], [6.97, 8.442, 14.725], [7.227, 10.793, 17.338]]}, "run_times": ["melt and quench of 2 cells with the learned potential PET-MAD, 64 runs (180 atoms): 2,282 to 5,614 s each on 4 vCPUs (AMD EPYC, Intel Xeon).", "r²SCAN relaxation, 125 runs (180 atoms): 620 to 2,383 s each on 16 vCPUs (AMD EPYC, Intel Xeon).", "HSE06 single point, 4 runs (180 atoms): 995 to 1,113 s each on 16 vCPUs (AMD EPYC)."]}